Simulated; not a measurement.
{"formula": "Na3B3O5(OH)2", "space_group": "Pnma", "property": "lattice thermal conductivity", "of": {"temperature_K": 600}, "method": {"name": "the phonons' Boltzmann equation with three-phonon, four-phonon and isotope scattering, and wave-like tunnelling between branches, on forces from r²SCAN", "program": "The DFT code, phono3py 4.13 and FourPhonon 1.3, with our own scripts for the force constants", "known_error": "In our tests near 300 K, some in PBEsol, crystals that were too anharmonic for this method or had imaginary modes came out at 0.3 to 4 times the measured value."}, "notes": ["An element's sites are numbered in the order in which the structure lists them.", "Wavevectors q are in the reciprocal axes of the conventional cell.", "The remaining notes are on the crystal's structure and ground state.", "The gap in r²SCAN is typically 20 to 30% too narrow, by our tests."], "caution": "Some of these results are doubtful; see the notes after them.", "structure": {"cell": {"a": 8.862, "b": 7.11, "c": 9.53}, "sites": [["Na", "4c", 0.0368, 0.25, 0.1696], ["Na", "8d", 0.2285, 0.5022, 0.8031], ["H", "8d", 0.0844, 0.6208, 0.1081], ["B", "4c", 0.1773, 0.25, 0.5196], ["B", "4c", 0.4047, 0.25, 0.0426], ["B", "4c", 0.4857, 0.25, 0.7845], ["O", "4c", 0.061, 0.25, 0.4201], ["O", "4c", 0.1395, 0.25, 0.6597], ["O", "4c", 0.3008, 0.25, 0.1421], ["O", "4c", 0.3211, 0.25, 0.4755], ["O", "4c", 0.3733, 0.25, 0.8994], ["O", "8d", 0.0338, 0.5806, 0.195]], "relaxed_in": "r²SCAN", "starting_structure": "a measured one from the Crystallography Open Database"}, "values": {"conductivity_W_per_m_K": null}, "ground_state": {"method": "r²SCAN", "program": "dft", "energy_above_hull_meV_per_atom": 0, "magnetic_order": "none"}, "notes_on_the_results": {"notes": ["The conductivity isn't settled, since the calculation gives its phonons a mean width of 9.7% of their frequencies, which is too wide for the method, whose limit is 8%. That width may be the method's error, since the crystal has stiff bonds, with phonons up to 3416 cm⁻¹, and where such bonds swing, as in a molecular ion, this method can overstate four-phonon scattering. Without four-phonon scattering, whose calculated rates are unsure once they are so high, the mean width would be 4.5%. The fitted force constants give no imaginary phonon.", "The solution itself came to 1.26 W/(m K), as a mean over directions. That and the figures below may be far off, and count as no values. In our tests, crystals that were too anharmonic mostly came out at 0.4 to 0.9 times their measured conductivities, but CuI at 4 times. The force constants were fitted to the forces in 36 randomly displaced supercells, with Born charges found by perturbation theory with r²SCAN.", "By direction, the solution came to 1.45 W/(m K) along a, 1.13 along b and 1.21 along c.", "The heat capacity is 3.27 MJ/(m³ K). In displacements as large as classical thermal motion's, the cubic forces are 21% of the harmonic ones. The strongest bonds set that figure, which says little of a loosely held atom. Over all the modes, most of which carry little heat, the phonons' widths are on average 9.7% of their frequencies, and would be 4.5% without four-phonon scattering. Four-phonon collisions make 33% of the scattering of those that carry the heat.", "Half of the heat is carried by phonons below 61 cm⁻¹, and nine tenths below 170, in a spectrum that reaches 3416 and whose widest gap runs from 1514 to 3283. Half is carried by free paths of over 3.8 nm, in modes that hold 0.62% of the heat capacity. Half is carried by phonons that are faster than 3.1 km/s, and half by those that live longer than 1.3 ps. These medians follow whichever modes still carry the heat, so more scattering can raise them.", "By frequency, in steps of 50 cm⁻¹ from zero, the shares of the heat are 23, 57, 8, 3, 3 and 2%, with 4% above 300. By branch, counted from the lowest at each wavevector, the first 6 carry 23, 23, 20, 7, 5 and 2%, and the other 174 together 21%.", "These are the 8 modes with the largest shares of the heat on this mesh of 75 wavevectors, each with its number of equivalent wavevectors, its frequency, speed and lifetime, and their joint share: branch 3 at q = (0, 1/5, 0), ×2, 53 cm⁻¹, 5.3 km/s, 2.3 ps, 4.0%; branch 3 at q = (1/5, 0, 0), ×2, 50 cm⁻¹, 6.4 km/s, 2.1 ps, 3.9%; branch 2 at q = (0, 1/5, 0), ×2, 31 cm⁻¹, 3.2 km/s, 5.8 ps, 3.8%; branch 1 at q = (1/5, 1/5, 0), ×4, 35 cm⁻¹, 3.5 km/s, 3.1 ps, 3.8%; branch 2 at q = (0, 1/5, 1/3), ×4, 53 cm⁻¹, 3.9 km/s, 1.9 ps, 3.6%; branch 1 at q = (1/5, 0, 0), ×2, 23 cm⁻¹, 3.1 km/s, 8.2 ps, 3.6%; branch 2 at q = (1/5, 1/5, 1/3), ×8, 59 cm⁻¹, 3.6 km/s, 1.3 ps, 3.6%; branch 3 at q = (1/5, 0, 1/3), ×4, 50 cm⁻¹, 3.9 km/s, 1.8 ps, 3.4%. The modes nearest Γ also stand for the longer waves that the mesh misses, so their shares, and those of the lowest frequencies, depend on the mesh. The four-phonon rates are sampled at random, so the lifetime and share of a mode that is scattered mostly that way can be far off.", "It would be 30% higher without four-phonon scattering, 1% higher with one isotope of each element, and the same by relaxation times. Tunnelling between modes gives 57% of it, or 0.72 W/(m K), which is left out of the shares of the heat above. Our own correction for the longest sound waves, which phono3py's mesh samples poorly, gives 8% of the conductivity. In grains of 100 nm, whose walls scatter every phonon, it is 1.23 W/(m K), or 98% as much. That includes 0.73 W/(m K) of tunnelling, which was calculated again with the walls' scattering added to the modes' widths. Of the heat in those grains, tunnelling aside, half is carried below 63 cm⁻¹ and nine tenths below 179, and the lowest three branches carry 64%. With tunnelling, the conductivity within such a grain is 1.40 W/(m K) along a, 1.08 along b and 1.20 along c. Tunnelling isn't calculated again for the mean values without four-phonon scattering and with one isotope of each element, but is held at 0.72 W/(m K).", "By the fitted force constants, the lowest optical mode at Γ is 50 cm⁻¹, moving the atoms mostly along b, with 57% of its kinetic energy on O (15% on O6 and 12% on O1) and 36% on Na (22% on Na2 and 14% on Na1); and the lowest mode of the waves that double the cell, at q = (0, 0, 1/2), is 34 cm⁻¹, moving the atoms mostly along b, with 55% of its kinetic energy on O (15% on O6), 34% on Na (22% on Na2 and 12% on Na1) and 11% on B. Under 40 cm⁻¹ the fit can be off by tens of cm⁻¹, and can hide a weak instability. A mode can be low because its atoms are heavy, so these shares needn't show which atom is held most loosely.", "At 600 K its phonons are strongly damped. Heat then also shifts their frequencies, which is left out, and can change the value by a third or more. The widths and the four-phonon share may be too high, and the conductivity too low, since the crystal has stiff bonds, with phonons up to 3416 cm⁻¹, and where such bonds swing, as in a molecular ion, this method can overstate four-phonon scattering. Hydrogen's zero-point motion is large, and its effect on the force constants is left out. In our test, r²SCAN gave LiH 1.5 times its measured conductivity, and NaH 3 times a pressed pellet's.", "A separate calculation of its harmonic spectrum, by frozen waves, found no imaginary mode at its own wavevectors."]}, "run_times": {"this_property": ["Drawing of randomly displaced supercells: 6 s on 4 vCPUs (AMD EPYC).", "r²SCAN single point, 40 runs: from 11 s (240 atoms, 1 k-point) to 70 s (300 atoms, 2 k-points) on 16 vCPUs, summing to 16 min.", "r²SCAN DFPT permittivity and Born charges with their ground state (60 atoms, 16 k-points, further k-points of its own for the field's response): 30 s on 16 vCPUs (AMD EPYC).", "phono3py and FourPhonon, phonon Boltzmann transport with three-phonon scattering and randomly sampled four-phonon processes, after a fit of force constants to given forces (60 atoms, 75 three-phonon q-points): 15 min on 16 vCPUs (AMD EPYC).", "Together these used 8.4 vCPU-hours."]}}